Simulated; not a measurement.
{"formula": "CrHPO3·2H2O", "space_group": "P2_12_12_1", "property": "dielectric response", "method": {"name": "r²SCAN+U (U = 1 eV on Cr) finite displacements for the vibrations and the Born charges, by forces and Berry phases, and HSE06 perturbation theory for the electronic permittivity, at 0 K, in its magnetic order", "program": "dft", "known_error": "In our tests of this method on magnetic insulators in which HSE06 gave a value, most of them with a U, the electronic permittivity was typically 5% from the measured one (12 crystals, whose mean errors reached 10%), and the static one typically 7% (15, many measured at room temperature, whose mean errors reached 21%), but no tested crystal was molecular or hydrogen-bonded."}, "notes": ["Perturbation theory here doesn't take r²SCAN with spin, so the electronic permittivity is HSE06's, on the same structure.", "Harmonic stretches of bonds to H lie several per cent above the real ones.", "Any group that turns in the real crystal, and would add to the static permittivity, is held here in one orientation.", "The indices and the reflectance, at normal incidence, hold well below the gap and above the vibrations, and the polarisability is by Clausius and Mossotti's relation. A single permittivity is a mean over directions, and the single index and the reflectance follow from the mean electronic permittivity. The principal indices are listed lowest first, and the birefringence is their spread.", "Tensors have x along a and y in the plane of a and b, and a Born tensor is that of the atom at its site's listed position, with a row for each direction of the field. An element's sites are numbered in the structure's order.", "The listed frequencies are harmonic, at Γ and transverse, with each degenerate set given once. Stability away from Γ wasn't calculated.", "The static permittivity is for a cell that keeps its shape, so it leaves out any part from a piezoelectric strain.", "The remaining notes are on the crystal's structure and ground state.", "In our tests on oxides, the gap in r²SCAN with a U missed measured ones by 0.5 eV on average, and was about as often too wide as too narrow.", "r²SCAN+U can choose the wrong magnetic order, or give one to a crystal that really has none."], "structure": {"cell": {"a": 6.755, "b": 7.501, "c": 9.19}, "sites": [["Cr", "4a", 0.2272, 0.034, 0.0934], ["H", "4a", 0.0229, 0.448, 0.1561], ["H", "4a", 0.0709, 0.6455, 0.1784], ["H", "4a", 0.1209, 0.3207, 0.9375], ["H", "4a", 0.1309, 0.6944, 0.8883], ["H", "4a", 0.1926, 0.6228, 0.5341], ["P", "4a", 0.016, 0.3173, 0.6489], ["O", "4a", 0.0048, 0.4699, 0.5382], ["O", "4a", 0.0245, 0.8816, 0.6955], ["O", "4a", 0.0356, 0.0578, 0.3081], ["O", "4a", 0.191, 0.2967, 0.0308], ["O", "4a", 0.217, 0.2237, 0.644]], "relaxed_in": "r²SCAN+U (U = 1 eV on Cr)", "starting_structure": "a calculated one from the Materials Project"}, "values": {"static_permittivity": 4.75, "electronic_permittivity": 2.51, "ionic_permittivity": 2.24, "refractive_index": 1.59, "principal_refractive_indices": [1.582, 1.588, 1.588], "birefringence": 0.007, "reflectance_below_the_gap": 0.051, "electronic_polarisability_Å3_per_formula_unit": 9.32, "static_permittivity_tensor": [[4.27, 0, 0], [0, 4.25, 0], [0, 0, 5.74]], "electronic_permittivity_tensor": [[2.52, 0, 0], [0, 2.5, 0], [0, 0, 2.52]], "born_charges_e": [{"site": "Cr", "mean": 2.12, "tensor": [[2.01, -0.06, 0.47], [0.16, 2.35, -0.02], [0.59, 0.03, 2.0]]}, {"site": "H1", "mean": 0.49, "tensor": [[0.44, -0.16, -0.07], [-0.13, 0.55, 0.14], [-0.04, 0.15, 0.49]]}, {"site": "H2", "mean": 0.6, "tensor": [[0.87, 0.49, -0.06], [0.37, 0.6, -0.09], [-0.05, -0.09, 0.32]]}, {"site": "H3", "mean": 0.73, "tensor": [[0.7, -0.17, 0.53], [-0.2, 0.35, -0.2], [0.61, -0.19, 1.13]]}, {"site": "H4", "mean": -0.22, "tensor": [[-0.22, 0.01, 0.04], [0.03, -0.24, 0.02], [0.03, 0.02, -0.2]]}, {"site": "H5", "mean": 0.69, "tensor": [[0.93, 0.5, -0.08], [0.61, 0.84, -0.09], [-0.11, -0.1, 0.29]]}, {"site": "P", "mean": 2.99, "tensor": [[2.59, -0.92, -0.25], [-0.89, 2.86, -0.14], [-0.32, -0.26, 3.52]]}, {"site": "O1", "mean": -1.67, "tensor": [[-1.47, 0.13, -0.41], [0.02, -1.83, 0.65], [-0.31, 0.79, -1.72]]}, {"site": "O2", "mean": -1.69, "tensor": [[-1.37, -0.4, 0.34], [-0.4, -1.21, 0.39], [0.27, 0.39, -2.49]]}, {"site": "O3", "mean": -1.1, "tensor": [[-1.14, 0.22, 0.16], [0.16, -0.93, -0.03], [0.12, 0.05, -1.21]]}, {"site": "O4", "mean": -1.27, "tensor": [[-1.22, 0.02, -0.3], [-0.06, -1.47, 0.08], [-0.36, 0.09, -1.12]]}, {"site": "O5", "mean": -1.67, "tensor": [[-2.11, 0.52, 0.1], [0.64, -1.87, -0.23], [0.14, -0.18, -1.02]]}], "infrared_active_frequencies_cm-1": [78, 82, 102, 106, 112, 115, 117, 122, 127, 130, 134, 136, 148, 152, 158, 177, 182, 182, 189, 197, 205, 207, 216, 222, 241, 242, 243, 256, 270, 274, 279, 288, 292, 320, 323, 329, 377, 385, 401, 415, 423, 444, 459, 472, 474, 510, 522, 530, 532, 535, 538, 583, 603, 617, 634, 642, 645, 734, 736, 742, 775, 793, 795, 931, 942, 942, 946, 947, 956, 999, 1001, 1002, 1014, 1015, 1018, 1024, 1026, 1028, 1052, 1061, 1066, 1092, 1102, 1131, 1642, 1645, 1668, 1674, 1677, 1702, 2507, 2509, 2510, 3109, 3110, 3134, 3211, 3223, 3223, 3399, 3405, 3408, 3630, 3635, 3639], "permittivity_that_each_adds": [0.02, 0.02, 0.25, 0.0, 0.06, 0.02, 0.0, 0.02, 0.0, 0.03, 0.04, 0.0, 0.02, 0.01, 0.0, 0.01, 0.01, 0.01, 0.0, 0.07, 0.06, 0.05, 0.0, 0.02, 0.03, 0.02, 0.08, 0.04, 0.01, 0.12, 0.09, 0.06, 0.02, 0.02, 0.06, 0.0, 0.0, 0.09, 0.07, 0.03, 0.01, 0.01, 0.0, 0.0, 0.0, 0.02, 0.0, 0.02, 0.0, 0.0, 0.0, 0.0, 0.03, 0.01, 0.07, 0.05, 0.01, 0.03, 0.01, 0.0, 0.02, 0.04, 0.0, 0.01, 0.0, 0.0, 0.0, 0.01, 0.0, 0.02, 0.01, 0.0, 0.0, 0.0, 0.0, 0.0, 0.01, 0.0, 0.11, 0.03, 0.05, 0.05, 0.0, 0.02, 0.0, 0.0, 0.0, 0.01, 0.0, 0.0, 0.0, 0.0, 0.0, 0.02, 0.01, 0.0, 0.01, 0.01, 0.0, 0.01, 0.01, 0.0, 0.01, 0.0, 0.0], "other_optical_frequencies_cm-1": [71, 78, 118, 123, 137, 170, 177, 197, 211, 225, 278, 295, 300, 342, 444, 458, 521, 537, 587, 620, 731, 771, 936, 942, 1004, 1017, 1023, 1053, 1064, 1667, 1700, 2507, 3099, 3208, 3397, 3631], "highest_polar_longitudinal_frequency_cm-1": 3643}, "ground_state": {"method": "r²SCAN+U", "program": "dft", "energy_above_hull_meV_per_atom": 49, "magnetic_order": "antiferromagnetic"}, "notes_on_the_results": {"notes": ["Of the 2.24 that the ions add to the mean permittivity, 0.25 comes from the vibration at 102 cm⁻¹ (kinetic energy 77% O and 16% Cr). The polar vibrations' mean frequency, weighted by what each adds and taken over inverse squares, is 204 cm⁻¹. That leaves out those under 102 cm⁻¹, which together add only 0.04.", "The lowest optical vibration's kinetic energy is 57% O, 25% Cr and 14% P, and the highest one's 94% H.", "For comparison, the crystal was relaxed again and calculated wholly in PBEsol, with a U of 2.8 eV on Cr. Its volume there is 2.0% smaller. Its gap on the k-mesh is then 2.71 eV. That gives a mean electronic permittivity of 2.81 and a static one of 5.17, with the lowest vibration at 75 cm⁻¹. That relaxation, and any run in PBEsol with phonons or Berry phases, count in this record's times, but not in its values."]}, "run_times": {"this_property": ["r²SCAN+U finite-difference Γ-point phonons with their ground state (48 atoms, 36 k-points, spin-polarised): 29 min on 16 vCPUs (AMD EPYC).", "r²SCAN+U single point with Berry-phase polarisation, 73 runs (48 atoms, 80 k-points, spin-polarised): 29 s to 2.6 min each on 16 vCPUs, summing to 78 min.", "HSE06 single point (48 atoms, 12 k-points, spin-polarised): 8.5 min on 16 vCPUs (Intel Xeon).", "HSE06 DFPT permittivity and Born charges with their ground state (48 atoms, 12 k-points, further k-points of its own for the field's response, spin-polarised): 6.9 min on 32 vCPUs (AMD EPYC).", "PBEsol+U single point, 3 runs (48 atoms, spin-polarised): from 21 s (24 k-points) to 60 s (96 k-points) on 16 vCPUs (Intel Xeon), summing to 1.8 min.", "PBEsol+U search for the lowest filling of the orbitals (48 atoms, 8 k-points, spin-polarised, light settings): 43 s on 4 vCPUs (Intel Xeon).", "PBEsol+U relaxation (48 atoms, 24 k-points, spin-polarised, 8 steps): 53 s on 16 vCPUs (Intel Xeon).", "PBEsol+U single point with band energies, 2 runs (48 atoms, 96 k-points, spin-polarised): 72 s (bands at 45 k-points) and 1.9 min (bands at 74 k-points) on 16 vCPUs (Intel Xeon).", "PBEsol+U DFPT Γ-point phonons, permittivity and Born charges with their ground state (48 atoms, 36 k-points, further k-points of its own for the field's response, spin-polarised): 9.3 min on 16 vCPUs (Intel Xeon).", "Together these used 39 vCPU-hours."]}}